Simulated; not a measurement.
{"formula": "LaHgO2Cl", "space_group": "P2_1/m", "property": "band gap", "method": {"name": "HSE06, without phonons or spin–orbit coupling, but for the values that name the coupling", "program": "dft", "known_error": "In our tests on crystals other than halides to which it gave 4 to 6 eV, HSE06 missed 14 measured band gaps by 0.4 eV on average, nearly always too narrow, and 28 edges of absorption by as much, either way."}, "notes": ["HSE06's band edges were sought on its k-mesh, at points where the ground state's bands lie at or near their edges, and where its own levels pointed to a narrower gap. So a place that symmetry doesn't fix is usually taken from those bands, and is only rough.", "The change that spin–orbit coupling makes to the gap is from HSE06 made self-consistent with it.", "Coordinates of k are in the reciprocal axes of the conventional cell."], "structure": {"cell": {"a": 6.777, "b": 3.799, "c": 7.68, "beta": 98.35}, "sites": [["La", "2e", 0.1276, 0.25, 0.2179], ["Hg", "2e", 0.3748, 0.25, 0.8413], ["O", "2e", 0.0874, 0.25, 0.8841], ["O", "2e", 0.6677, 0.25, 0.8347], ["Cl", "2e", 0.7818, 0.25, 0.4572]], "relaxed_in": "r²SCAN", "starting_structure": "a calculated one from the Alexandria database"}, "values": {"band_gap_eV": 4.24, "gap_type": "indirect", "valence_top_at": "near k = (0.5, 0.2, −0.49)", "conduction_bottom_at": "Γ", "least_direct_gap_eV": 4.53, "least_direct_gap_at": "near k = (0.03, 0, −0.16)", "band_gap_with_spin_orbit_eV": 4.26, "least_direct_gap_with_spin_orbit_eV": 4.53}, "ground_state": {"method": "r²SCAN", "program": "dft", "energy_above_hull_meV_per_atom": 23, "band_gap_eV": 3.21, "band_gap_with_spin_orbit_eV": 3.22, "magnetic_order": "none"}, "run_times": {"this_property": ["HSE06 single point with band energies, 2 runs (10 atoms): 17 s (30 k-points, bands at 2 k-points) and 32 s (45 k-points, bands at 10 k-points) on 16 vCPUs (Intel Xeon).", "HSE06+SOC single point with band energies (10 atoms, 30 k-points, bands at 2 k-points): 3.4 min on 16 vCPUs (Intel Xeon).", "Together these used 67 vCPU-minutes."]}}